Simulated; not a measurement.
{"material": "amorphous Zr₀.₈Hf₀.₂O₂ on Si", "family": "amorphous insulators on silicon, germanium and other cubic channels", "design": {"channel": "Si", "host": "Zr", "guest": "Hf", "share": 0.2, "nitrogen": 0}, "what": "one periodic stack of amorphous Zr₀.₈Hf₀.₂O₂ and Si(001), with two interfaces", "formula": "Hf7Zr28O86Si88", "method": "A stack is periodic, with two abrupt interfaces on Si(001), and has no native oxide, interlayer, hydrogen or fixed charge. The insulator has just enough extra anions to take the electrons of the faces' cut bonds. The insulator was melted and quenched between the faces by the learned potential PET-MAD, with every mass set to 25 u, under restraints that keep the channel whole, its back bonds free of anions, the anions apart and the film unpolarised. Then r²SCAN relaxed it for up to about eight steps at one k-point, with the channel's inner planes held, and lined up the two sides by the potentials at their atoms. The insulator's edges are medians over 6 cells of the glass alone, which PET-MAD quenched and r²SCAN relaxed. They are from PBE0 with 1/ε∞ of exact exchange, in one snapshot of PET-MAD's zero-point and 300 K vibrations. The channel's edges are HSE06's at r²SCAN's lattice, with the valence edge raised as spin–orbit coupling raises r²SCAN's. The code is our DFT code, but for the channel's lattice and spin–orbit shift and the glass's ε∞, which are VASP's.", "check_against_measurements": {"summary": "This method failed its check, against internal photoemission from one group on 12 channels and photoemission from seven groups on silicon. Between channels, a change in the insulator's conduction edge over the channel's valence edge was 0.68 eV off (root mean square), where 0.5 was allowed and predicting no change gives 0.70. A change of insulator was 0.69 eV off for electrons, against 0.64, and 0.87 for holes, against 0.92. Without silica, both were about twice as far off as predicting no change. Against internal photoemission, the conduction edges of insulators other than silica lay 0.5 eV too low on silicon, on average, and 0.5 eV too high on germanium. Barriers for holes were 0.7 eV too high on average, and Al₂O₃'s and HfO₂'s on silicon 0.9 to 2.3 eV too high. Nine of the alloy channels weren't compared, SiGe among them. The channel's gap, which the barrier for electrons subtracts, is unchecked, as are the density, the permittivity and the bonds.", "properties": {}}, "caveats": ["The potential feels no long-range field, and it sets where the ions near the interface end up, and so the interface's dipole. Melting eight pairs again in r²SCAN moved their mean barriers by up to 0.7 eV, and the standard errors leave that out.", "A stack has a gap if r²SCAN gives it over 0.3 eV at its one k-point. The others are averaged in, and the mean is unsound if they are the majority.", "By our own rule, a cell is partly crystallised if its cations' strongest Bragg peak is over half a perfect crystal's. Glassy ones have 0.15 to 0.4 of it, and some lie between.", "The hybrid's gaps of these glasses can miss those of real films by about 2 eV either way. Silica's is 9.9 eV against a measured 8.9 (Afanas'ev and Stesmans, 2000)."], "why_null": "On silicon, melts by this potential put the conduction edges of Al₂O₃, AlN and ZrO₂ 0.9 to 1.7 eV below those from internal photoemission, so such melts' barriers are left null where the cations are mostly Al or mostly Zr.", "against_photoemission": "This very pair wasn't compared. In the check's ZrO₂ on Si, the insulator's conduction edge over the channel's valence edge is 0.57 eV below the median of 3 series of measurements (whose values span 1.0 eV), and the barrier for holes is 0.30 eV above the median of 3 series of measurements (whose values span 0.6 eV). This design may miss by another amount.", "this_stack": {"electron_barrier_ev": null, "hole_barrier_ev": null, "r2scan_gap_at_one_k_point_ev": 0.742}, "mean_of_all_stacks": {"electron_barrier_ev": null, "hole_barrier_ev": null, "percent_with_a_gap": 100.0}, "partly_crystallised": false, "strongest_bragg_peak_of_the_cations": 0.31, "mean_atom_of_the_channel_faces": {"bonds_to_insulator_anions": 1.938, "bonds_to_insulator_cations": 0.0, "bonds_along_the_face": 0.0, "share_with_under_four_bonds": 0.062}, "largest_force_left_ev_angstrom": 0.061, "quench_ps": 13.8, "structure_from_learned_potential": {"lattice_angstrom": [[10.88, 0.0, 0.0], [0.0, 10.88, 0.0], [0.0, 0.0, 29.974]], "sites_fractional": [["Si", 0.0222, 0.0246, 0.4583], ["Si", 0.2349, 0.2288, 0.4549], ["Si", 0.9863, 0.4763, 0.4539], ["Si", 0.288, 0.7786, 0.4544], ["Si", 0.4896, 0.9858, 0.4491], ["Si", 0.7872, 0.2594, 0.4637], ["Si", 0.5402, 0.5343, 0.4383], ["Si", 0.7336, 0.7345, 0.4503], ["Si", 0.1287, 0.3718, 0.4091], ["Si", 0.3723, 0.1233, 0.4075], ["Si", 0.1279, 0.8756, 0.4131], ["Si", 0.3763, 0.6317, 0.4056], ["Si", 0.6346, 0.3586, 0.4143], ["Si", 0.8791, 0.1244, 0.4106], ["Si", 0.6268, 0.8738, 0.4052], ["Si", 0.8774, 0.6198, 0.4093], ["Si", 0.0009, 0.25, 0.3633], ["Si", 0.2465, 0.9984, 0.3632], ["Si", 0.0019, 0.7508, 0.3655], ["Si", 0.2498, 0.4991, 0.3635], ["Si", 0.5005, 0.2501, 0.3648], ["Si", 0.7533, 0.0027, 0.3635], ["Si", 0.5031, 0.7523, 0.3602], ["Si", 0.7486, 0.4966, 0.3646], ["Si", 0.125, 0.125, 0.3176], ["Si", 0.375, 0.375, 0.3176], ["Si", 0.125, 0.625, 0.3176], ["Si", 0.375, 0.875, 0.3176], ["Si", 0.625, 0.125, 0.3176], ["Si", 0.875, 0.375, 0.3176], ["Si", 0.625, 0.625, 0.3176], ["Si", 0.875, 0.875, 0.3176], ["Si", 0.0, 0.0, 0.2722], ["Si", 0.25, 0.25, 0.2722], ["Si", 0.0, 0.5, 0.2722], ["Si", 0.25, 0.75, 0.2722], ["Si", 0.5, 0.0, 0.2722], ["Si", 0.75, 0.25, 0.2722], ["Si", 0.5, 0.5, 0.2722], ["Si", 0.75, 0.75, 0.2722], ["Si", 0.125, 0.375, 0.2269], ["Si", 0.375, 0.125, 0.2269], ["Si", 0.125, 0.875, 0.2269], ["Si", 0.375, 0.625, 0.2269], ["Si", 0.625, 0.375, 0.2269], ["Si", 0.875, 0.125, 0.2269], ["Si", 0.625, 0.875, 0.2269], ["Si", 0.875, 0.625, 0.2269], ["Si", 0.0, 0.25, 0.1815], ["Si", 0.25, 0.0, 0.1815], ["Si", 0.0, 0.75, 0.1815], ["Si", 0.25, 0.5, 0.1815], ["Si", 0.5, 0.25, 0.1815], ["Si", 0.75, 0.0, 0.1815], ["Si", 0.5, 0.75, 0.1815], ["Si", 0.75, 0.5, 0.1815], ["Si", 0.125, 0.125, 0.1361], ["Si", 0.375, 0.375, 0.1361], ["Si", 0.125, 0.625, 0.1361], ["Si", 0.375, 0.875, 0.1361], ["Si", 0.625, 0.125, 0.1361], ["Si", 0.875, 0.375, 0.1361], ["Si", 0.625, 0.625, 0.1361], ["Si", 0.875, 0.875, 0.1361], ["Si", 0.0003, 0.0009, 0.0884], ["Si", 0.2474, 0.2515, 0.0907], ["Si", 0.0005, 0.5034, 0.0908], ["Si", 0.2443, 0.7522, 0.0895], ["Si", 0.4999, 0.0043, 0.0909], ["Si", 0.7495, 0.2484, 0.0901], ["Si", 0.4998, 0.5036, 0.091], ["Si", 0.7505, 0.7485, 0.0909], ["Si", 0.1232, 0.3785, 0.0455], ["Si", 0.3783, 0.1336, 0.0454], ["Si", 0.1192, 0.8708, 0.0404], ["Si", 0.3705, 0.6253, 0.0455], ["Si", 0.6275, 0.3806, 0.0467], ["Si", 0.8753, 0.1285, 0.0424], ["Si", 0.6315, 0.8818, 0.0471], ["Si", 0.8754, 0.6254, 0.0448], ["Si", 0.9746, 0.2833, 0.9992], ["Si", 0.2629, 0.9954, 0.0026], ["Si", 0.972, 0.7589, 0.9931], ["Si", 0.2713, 0.4764, 0.9999], ["Si", 0.4892, 0.2785, 0.0006], ["Si", 0.7745, 0.9787, 0.9978], ["Si", 0.479, 0.7788, 0.0082], ["Si", 0.7652, 0.4871, 0.9996], ["O", 0.0763, 0.2339, 0.6771], ["O", 0.2642, 0.9462, 0.6058], ["Zr", 0.7029, 0.3838, 0.8412], ["O", 0.249, 0.4276, 0.6549], ["O", 0.2499, 0.705, 0.4977], ["O", 0.566, 0.0599, 0.486], ["Zr", 0.9945, 0.6295, 0.708], ["O", 0.2106, 0.4738, 0.7762], ["O", 0.5548, 0.3077, 0.669], ["O", 0.5608, 0.2522, 0.8561], ["Zr", 0.1943, 0.1188, 0.6403], ["O", 0.3025, 0.1866, 0.7017], ["O", 0.5055, 0.6303, 0.6091], ["O", 0.2991, 0.2618, 0.8978], ["Zr", 0.4282, 0.8521, 0.6084], ["Zr", 0.8728, 0.1313, 0.8386], ["Hf", 0.5451, 0.8096, 0.7056], ["Zr", 0.6105, 0.1021, 0.5492], ["O", 0.7922, 0.0164, 0.5722], ["O", 0.2929, 0.2752, 0.5013], ["O", 0.2631, 0.7163, 0.5923], ["O", 0.7204, 0.0249, 0.9509], ["O", 0.7089, 0.4585, 0.6419], ["O", 0.3497, 0.5029, 0.8576], ["O", 0.4918, 0.7799, 0.8728], ["O", 0.5926, 0.6267, 0.6999], ["Zr", 0.655, 0.0107, 0.7746], ["O", 0.0444, 0.2336, 0.9554], ["Zr", 0.3379, 0.2992, 0.5653], ["O", 0.3616, 0.1784, 0.6188], ["O", 0.4114, 0.4353, 0.7259], ["O", 0.2483, 0.8267, 0.8176], ["O", 0.39, 0.8834, 0.4677], ["O", 0.8868, 0.3713, 0.4706], ["Zr", 0.9356, 0.6484, 0.8823], ["O", 0.7786, 0.3315, 0.7111], ["O", 0.5155, 0.2543, 0.555], ["O", 0.874, 0.8713, 0.9859], ["O", 0.0465, 0.0422, 0.5985], ["O", 0.1458, 0.9644, 0.6789], ["O", 0.9036, 0.8649, 0.6245], ["Zr", 0.1548, 0.6114, 0.5445], ["O", 0.571, 0.1298, 0.7362], ["Zr", 0.6377, 0.1381, 0.9073], ["Zr", 0.0553, 0.384, 0.6271], ["Zr", 0.439, 0.8192, 0.8069], ["O", 0.1169, 0.7227, 0.6642], ["O", 0.9915, 0.5713, 0.7753], ["O", 0.8621, 0.4902, 0.8544], ["O", 0.2285, 0.044, 0.9533], ["Zr", 0.1015, 0.8504, 0.6146], ["O", 0.8536, 0.2996, 0.8005], ["O", 0.9659, 0.0032, 0.5082], ["O", 0.6019, 0.4298, 0.782], ["Zr", 0.8629, 0.8294, 0.5531], ["O", 0.7733, 0.7289, 0.8855], ["O", 0.7032, 0.5568, 0.9577], ["O", 0.7708, 0.1998, 0.5135], ["Zr", 0.1442, 0.1606, 0.9058], ["O", 0.6022, 0.8222, 0.7737], ["O", 0.6017, 0.5151, 0.8678], ["O", 0.2444, 0.0525, 0.858], ["O", 0.8464, 0.1233, 0.6736], ["Zr", 0.5975, 0.4443, 0.7128], ["O", 0.8391, 0.6611, 0.6799], ["Hf", 0.239, 0.8296, 0.7061], ["Zr", 0.1744, 0.6501, 0.8016], ["O", 0.5632, 0.2353, 0.957], ["O", 0.3811, 0.3779, 0.988], ["O", 0.3778, 0.8909, 0.9909], ["O", 0.0803, 0.3049, 0.8637], ["O", 0.6285, 0.6284, 0.4656], ["O", 0.0539, 0.5317, 0.4968], ["O", 0.7865, 0.2443, 0.8833], ["Zr", 0.2174, 0.3498, 0.7185], ["O", 0.0645, 0.2875, 0.7611], ["O", 0.0994, 0.5459, 0.8567], ["O", 0.1503, 0.2585, 0.5878], ["O", 0.8921, 0.2825, 0.6017], ["O", 0.3738, 0.6465, 0.7878], ["O", 0.2154, 0.5141, 0.9519], ["Zr", 0.3995, 0.1577, 0.8422], ["O", 0.1245, 0.1326, 0.469], ["O", 0.3703, 0.7319, 0.6715], ["O", 0.3888, 0.8687, 0.7418], ["O", 0.6386, 0.1153, 0.6279], ["Hf", 0.4103, 0.4581, 0.795], ["O", 0.7943, 0.8055, 0.4914], ["Zr", 0.0093, 0.4125, 0.8112], ["O", 0.4514, 0.9582, 0.6657], ["Hf", 0.3409, 0.5801, 0.6277], ["O", 0.9924, 0.6944, 0.9447], ["O", 0.0096, 0.0412, 0.8737], ["O", 0.5149, 0.7497, 0.9558], ["Hf", 0.1392, 0.898, 0.8631], ["O", 0.0229, 0.7663, 0.8421], ["Zr", 0.2231, 0.4332, 0.8919], ["Zr", 0.6241, 0.6547, 0.9066], ["O", 0.2369, 0.8237, 0.9099], ["O", 0.8691, 0.3844, 0.984], ["O", 0.1237, 0.7453, 0.747], ["Zr", 0.7384, 0.2736, 0.6462], ["O", 0.351, 0.2821, 0.7986], ["O", 0.6962, 0.9315, 0.7105], ["O", 0.4813, 0.0097, 0.8107], ["O", 0.8508, 0.0779, 0.7709], ["Hf", 0.4051, 0.8806, 0.9197], ["Zr", 0.9366, 0.1337, 0.5598], ["Zr", 0.6985, 0.6389, 0.6323], ["O", 0.6261, 0.822, 0.6404], ["Hf", 0.4728, 0.1427, 0.679], ["O", 0.7732, 0.6892, 0.5747], ["Zr", 0.762, 0.9679, 0.6486], ["Zr", 0.9134, 0.2159, 0.7298], ["O", 0.0404, 0.773, 0.5554], ["O", 0.5191, 0.9491, 0.5659], ["O", 0.4763, 0.0399, 0.9014], ["O", 0.7193, 0.0395, 0.8431], ["O", 0.0402, 0.4611, 0.6912], ["O", 0.3022, 0.4836, 0.5677], ["O", 0.0536, 0.5349, 0.5939]]}, "structure_after_r2scan": {"lattice_angstrom": [[10.88, 0.0, 0.0], [0.0, 10.88, 0.0], [0.0, 0.0, 29.974]], "sites_fractional": [["Si", 0.0224, 0.0235, 0.4573], ["Si", 0.234, 0.2274, 0.4539], ["Si", 0.9845, 0.4743, 0.4534], ["Si", 0.2874, 0.7762, 0.4536], ["Si", 0.4872, 0.9826, 0.448], ["Si", 0.7872, 0.258, 0.4629], ["Si", 0.5405, 0.5338, 0.4376], ["Si", 0.733, 0.7327, 0.4492], ["Si", 0.128, 0.3716, 0.4091], ["Si", 0.372, 0.1225, 0.4072], ["Si", 0.1273, 0.8735, 0.4131], ["Si", 0.376, 0.6302, 0.4049], ["Si", 0.6333, 0.3557, 0.4147], ["Si", 0.8789, 0.1229, 0.4105], ["Si", 0.6268, 0.8731, 0.4051], ["Si", 0.8775, 0.6187, 0.4091], ["Si", 0.0006, 0.2492, 0.3632], ["Si", 0.2456, 0.9975, 0.3631], ["Si", 0.0016, 0.7499, 0.365], ["Si", 0.2488, 0.4981, 0.363], ["Si", 0.4998, 0.2491, 0.3643], ["Si", 0.7529, 0.0024, 0.3631], ["Si", 0.5036, 0.7522, 0.3598], ["Si", 0.7481, 0.4963, 0.3645], ["Si", 0.125, 0.125, 0.3176], ["Si", 0.375, 0.375, 0.3176], ["Si", 0.125, 0.625, 0.3176], ["Si", 0.375, 0.875, 0.3176], ["Si", 0.625, 0.125, 0.3176], ["Si", 0.875, 0.375, 0.3176], ["Si", 0.625, 0.625, 0.3176], ["Si", 0.875, 0.875, 0.3176], ["Si", 0.0, 0.0, 0.2722], ["Si", 0.25, 0.25, 0.2722], ["Si", 0.0, 0.5, 0.2722], ["Si", 0.25, 0.75, 0.2722], ["Si", 0.5, 0.0, 0.2722], ["Si", 0.75, 0.25, 0.2722], ["Si", 0.5, 0.5, 0.2722], ["Si", 0.75, 0.75, 0.2722], ["Si", 0.125, 0.375, 0.2269], ["Si", 0.375, 0.125, 0.2269], ["Si", 0.125, 0.875, 0.2269], ["Si", 0.375, 0.625, 0.2269], ["Si", 0.625, 0.375, 0.2269], ["Si", 0.875, 0.125, 0.2269], ["Si", 0.625, 0.875, 0.2269], ["Si", 0.875, 0.625, 0.2269], ["Si", 0.0, 0.25, 0.1815], ["Si", 0.25, 0.0, 0.1815], ["Si", 0.0, 0.75, 0.1815], ["Si", 0.25, 0.5, 0.1815], ["Si", 0.5, 0.25, 0.1815], ["Si", 0.75, 0.0, 0.1815], ["Si", 0.5, 0.75, 0.1815], ["Si", 0.75, 0.5, 0.1815], ["Si", 0.125, 0.125, 0.1361], ["Si", 0.375, 0.375, 0.1361], ["Si", 0.125, 0.625, 0.1361], ["Si", 0.375, 0.875, 0.1361], ["Si", 0.625, 0.125, 0.1361], ["Si", 0.875, 0.375, 0.1361], ["Si", 0.625, 0.625, 0.1361], ["Si", 0.875, 0.875, 0.1361], ["Si", 0.9997, 0.0004, 0.0885], ["Si", 0.2473, 0.251, 0.0909], ["Si", 0.0002, 0.5034, 0.091], ["Si", 0.2447, 0.7512, 0.0899], ["Si", 0.4993, 0.0043, 0.0909], ["Si", 0.7495, 0.2483, 0.0903], ["Si", 0.4997, 0.5031, 0.0911], ["Si", 0.7499, 0.749, 0.0912], ["Si", 0.1223, 0.3775, 0.0459], ["Si", 0.3757, 0.1313, 0.0451], ["Si", 0.1175, 0.8679, 0.041], ["Si", 0.3694, 0.6238, 0.0454], ["Si", 0.6262, 0.379, 0.0468], ["Si", 0.8743, 0.1276, 0.0424], ["Si", 0.6301, 0.881, 0.0471], ["Si", 0.8735, 0.6247, 0.0453], ["Si", 0.9743, 0.2829, 0.9998], ["Si", 0.2604, 0.991, 0.0033], ["Si", 0.9694, 0.7578, 0.9942], ["Si", 0.2695, 0.4746, 0.0003], ["Si", 0.4864, 0.2767, 0.0014], ["Si", 0.7728, 0.9774, 0.9983], ["Si", 0.4781, 0.7773, 0.0085], ["Si", 0.7646, 0.4861, 0.0005], ["O", 0.0692, 0.2295, 0.6765], ["O", 0.253, 0.9463, 0.6045], ["Zr", 0.6988, 0.376, 0.841], ["O", 0.2416, 0.422, 0.6555], ["O", 0.2478, 0.7028, 0.497], ["O", 0.5624, 0.0565, 0.4856], ["Zr", 0.9884, 0.6252, 0.7079], ["O", 0.2051, 0.4652, 0.7762], ["O", 0.5524, 0.3005, 0.6689], ["O", 0.5548, 0.2457, 0.8555], ["Zr", 0.1868, 0.1157, 0.6396], ["O", 0.2954, 0.1815, 0.7009], ["O", 0.5062, 0.5882, 0.6147], ["O", 0.2942, 0.252, 0.8981], ["Zr", 0.4139, 0.855, 0.6078], ["Zr", 0.8653, 0.1202, 0.8391], ["Hf", 0.538, 0.8006, 0.7052], ["Zr", 0.6057, 0.0976, 0.5482], ["O", 0.7848, 0.0078, 0.5711], ["O", 0.2908, 0.275, 0.5006], ["O", 0.2658, 0.714, 0.5912], ["O", 0.717, 0.0232, 0.9514], ["O", 0.714, 0.4509, 0.6458], ["O", 0.3508, 0.4884, 0.8586], ["O", 0.4881, 0.7729, 0.8726], ["O", 0.5908, 0.6212, 0.7019], ["Zr", 0.6462, 0.0014, 0.7749], ["O", 0.0431, 0.2353, 0.9552], ["Zr", 0.3339, 0.296, 0.5647], ["O", 0.3558, 0.1732, 0.6183], ["O", 0.4068, 0.4286, 0.7257], ["O", 0.2408, 0.8204, 0.8176], ["O", 0.3884, 0.8812, 0.4676], ["O", 0.8855, 0.3701, 0.471], ["Zr", 0.9326, 0.6385, 0.8836], ["O", 0.7715, 0.3197, 0.7128], ["O", 0.5112, 0.2497, 0.5551], ["O", 0.8735, 0.8715, 0.9855], ["O", 0.0374, 0.0384, 0.5987], ["O", 0.1406, 0.9598, 0.6787], ["O", 0.8974, 0.8597, 0.6241], ["Zr", 0.1539, 0.6085, 0.5438], ["O", 0.5618, 0.119, 0.7357], ["Zr", 0.6313, 0.1346, 0.9083], ["Zr", 0.0468, 0.3789, 0.6265], ["Zr", 0.4313, 0.8095, 0.8069], ["O", 0.1125, 0.7173, 0.6631], ["O", 0.9883, 0.5638, 0.7751], ["O", 0.8605, 0.481, 0.8539], ["O", 0.2204, 0.0368, 0.9538], ["Zr", 0.0914, 0.8474, 0.6144], ["O", 0.8502, 0.2887, 0.8006], ["O", 0.9653, 0.002, 0.5073], ["O", 0.5954, 0.4234, 0.7825], ["Zr", 0.855, 0.8188, 0.5533], ["O", 0.7718, 0.7208, 0.8846], ["O", 0.7034, 0.5553, 0.9579], ["O", 0.7681, 0.197, 0.5125], ["Zr", 0.1382, 0.1535, 0.9064], ["O", 0.5946, 0.815, 0.7737], ["O", 0.6033, 0.507, 0.8693], ["O", 0.239, 0.0436, 0.8586], ["O", 0.8387, 0.1135, 0.6743], ["Zr", 0.5932, 0.4376, 0.7132], ["O", 0.8335, 0.6599, 0.6801], ["Hf", 0.2332, 0.8232, 0.7047], ["Zr", 0.1659, 0.6439, 0.8013], ["O", 0.5587, 0.2346, 0.957], ["O", 0.3799, 0.3771, 0.988], ["O", 0.3765, 0.8884, 0.9908], ["O", 0.0795, 0.2977, 0.8631], ["O", 0.6278, 0.6272, 0.465], ["O", 0.0514, 0.5304, 0.4965], ["O", 0.7812, 0.2366, 0.8831], ["Zr", 0.2091, 0.343, 0.7184], ["O", 0.0593, 0.2788, 0.7606], ["O", 0.0979, 0.5375, 0.8567], ["O", 0.1464, 0.2558, 0.588], ["O", 0.8852, 0.275, 0.6016], ["O", 0.3651, 0.6369, 0.7895], ["O", 0.2125, 0.5101, 0.9521], ["Zr", 0.3929, 0.1495, 0.8427], ["O", 0.1253, 0.1304, 0.4682], ["O", 0.3673, 0.7275, 0.6695], ["O", 0.3819, 0.8555, 0.7415], ["O", 0.6337, 0.1076, 0.6277], ["Hf", 0.4025, 0.4478, 0.7949], ["O", 0.7909, 0.8019, 0.4913], ["Zr", 0.0064, 0.4036, 0.8115], ["O", 0.4397, 0.9549, 0.6657], ["Hf", 0.3349, 0.5714, 0.6281], ["O", 0.9902, 0.6923, 0.9456], ["O", 0.0044, 0.0342, 0.874], ["O", 0.5146, 0.7475, 0.9559], ["Hf", 0.1344, 0.8893, 0.8643], ["O", 0.0194, 0.7562, 0.8433], ["Zr", 0.2209, 0.425, 0.8928], ["Zr", 0.6218, 0.65, 0.9068], ["O", 0.2359, 0.8154, 0.9099], ["O", 0.8692, 0.3844, 0.9845], ["O", 0.1194, 0.7393, 0.7462], ["Zr", 0.7343, 0.2658, 0.6472], ["O", 0.3439, 0.2718, 0.7981], ["O", 0.6879, 0.9222, 0.7098], ["O", 0.4722, 0.0006, 0.8107], ["O", 0.8441, 0.0668, 0.7714], ["Hf", 0.4027, 0.8745, 0.9197], ["Zr", 0.9274, 0.1265, 0.5588], ["Zr", 0.6914, 0.6286, 0.6333], ["O", 0.6142, 0.8123, 0.6392], ["Hf", 0.4652, 0.1382, 0.6783], ["O", 0.7663, 0.6796, 0.5752], ["Zr", 0.7524, 0.9607, 0.6484], ["Zr", 0.9063, 0.2055, 0.7308], ["O", 0.0343, 0.7669, 0.5557], ["O", 0.5097, 0.9483, 0.5655], ["O", 0.472, 0.0345, 0.9017], ["O", 0.7101, 0.0324, 0.8433], ["O", 0.032, 0.4571, 0.6903], ["O", 0.2981, 0.4804, 0.5672], ["O", 0.0545, 0.5302, 0.5939]]}, "definitions": "The barrier for holes is the channel's valence edge less the insulator's, and that for electrons is the insulator's conduction edge less the channel's. By our own rule, the glass's valence edge passes over one filled level for every 20 anions, which in oxides usually puts it 0.2 to 0.7 eV under the highest, and with nitrogen can put it further. Its conduction edge passes over up to as many empty levels that are spread over fewer than ten atoms.", "run_times": ["r²SCAN and HSE06 on the channel's crystal in our DFT code (8 atoms): 26 s on 16 vCPUs (Intel Xeon).", "melt, quench and vibrations of the glass with PET-MAD, 6 runs (105 atoms): 776 to 2,480 s each on 4 vCPUs (AMD EPYC, Intel Xeon).", "r²SCAN relaxation of the glass in our DFT code, 6 runs (105 atoms): 126 to 591 s each on 16 vCPUs (AMD EPYC, Intel Xeon).", "levels of the glass in our DFT code, once with HSE06 and twice with dielectric-dependent PBE0, 6 runs (105 atoms): 230 to 538 s each on 16 vCPUs (AMD EPYC, Intel Xeon).", "melt and quench of the insulator on the channel with PET-MAD, 10 runs (209 atoms): 1,009 to 3,048 s each on 16 vCPUs (AMD EPYC).", "r²SCAN relaxation of the stack in our DFT code, 10 runs (209 atoms): 122 to 432 s each on 16 vCPUs (AMD EPYC, Intel Xeon)."]}